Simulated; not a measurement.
{"formula": "W8Mn", "space_group": "I4/mmm", "property": "optical response and colour of a metal", "method": {"name": "r²SCAN", "program": "dft", "known_error": "In our tests on 21 metals, its reflectance near 633 nm missed the measured one by 4 percentage points in the median, but by 19 to 28 in copper, TiN and AuAl₂, and in an earlier test by 38 in VN."}, "notes": ["The spectrum is that of independent particles, without local fields or spin–orbit coupling. The free electrons' damping isn't calculated, but taken as 0.1 eV. The transitions between bands are smeared by 0.1 eV, and their lifetimes, which would smooth peaks and dips, are left out.", "A reflectance is a flat surface's at normal incidence, and the colour is that of its mirror reflection in daylight. They and ε are means over polarisations. The film is free-standing and has that mean ε, and the sunlight is AM1.5G. The sphere is far smaller than the wavelength, and a value for a range is a mean over photon energy.", "These are the figures of the magnetic order that is given, and can change much with that order. The plasma energy and colour can be far off if the moments are false.", "The lowest plasmon is taken as the first energy at which ε₁ rises through zero with an ε₂ under 2, or under 5 if that zero is sharp. The strongest peak of energy loss can lie far higher. Over 8 eV ε₁ often grazes zero, so the plasmon can be many eV wide, and another zero could have counted. Its energy hasn't been tested against measurement.", "The remaining notes are on the crystal's structure and ground state.", "r²SCAN can give a metal moments that are too large, or that the real one lacks, and can choose the wrong order."], "caution": "The crystal's structure or ground state is in some doubt; see the notes after the results.", "structure": {"cell": {"a": 9.419, "c": 3.166}, "sites": [["W", "8h", 0.3344, 0.3344, 0], ["W", "8i", 0.331, 0, 0], ["Mn", "2a", 0, 0, 0]], "relaxed_in": "r²SCAN", "starting_structure": "a calculated one from the Alexandria database"}, "values": {"unscreened_plasma_energy_of_free_electrons_eV": 5.24, "least_unscreened_plasma_energy_over_polarisations_eV": 5.16, "polarisation_of_plasmon_and_onset": "none, as they are those of the mean ε", "lowest_plasmon_eV": 16.11, "interband_onset_eV": null, "reflectance_percent": {"450 nm": 54, "550 nm": 53, "633 nm": 58, "650 nm": 59}, "permittivity_at_633_nm": {"ε1": -1.6, "ε2": 24}, "interband_ε2": {"0.5 eV": 86, "0.75 eV": 66, "1 eV": 48, "1.25 eV": 35, "1.5 eV": 30, "2 eV": 23, "3 eV": 19, "5 eV": 19}, "plasmonic_quality_−ε1/ε2_at_633_nm": 0.06, "colour_CIELAB": {"L*": 79, "a*": 3, "b*": 1, "C*": 3}, "sunlight_absorbed_by_an_opaque_piece_percent": 37, "daylight_through_a_10_nm_film_percent": 20, "width_of_hyperbolic_range_eV": 0.0, "absorption_of_a_small_sphere_in_water_um2_per_um3": {"400 to 700 nm": 11, "700 to 1350 nm": 4.1}, "mean_interband_ε2_from_800_to_2500_nm": 51}, "ground_state": {"method": "r²SCAN", "program": "dft", "energy_above_hull_meV_per_atom": 84, "magnetic_order": "ferromagnetic", "kind_of_order_is_decided_in_this_method": false}, "notes_on_the_results": {"notes": ["The free electrons' plasma energy is 5.24 eV (5.2 across c and 5.4 along c). The mean ε₁ first rises through zero at 2.11 eV, but with an ε₂ of 23 that is too damped to count as a plasmon. The lowest zero that is sharp, or has little loss, is the plasmon at 16.11 eV.", "Up to 8 eV, the mean ε₂ of the transitions between bands has a local peak of 21 at 5.5 eV. It is already over 1 at 0.3 eV, the lowest energy that is looked at, so no onset is given. A clear window, in which it stays under 1 just above the plasmon, is looked for only where the plasmon lies under 5 eV.", "At 633 nm, depending on the polarisation, it reflects 57% across c and 60% along c, a contrast of 3 points.", "The absorption of a small sphere of it in water has no strong, clear peak between 0.5 and 5 eV, but rises to 27 μm² per μm³ by 5 eV. The sphere's plasmon needs ε₁ near −3.5 and a small ε₂.", "From 2.06 eV to 2.18 eV, ε₁ is negative for one polarisation and positive for another. But to count as hyperbolic it has to be larger in size than ε₂ in both, and no such range is 0.05 eV wide. Within that stretch it comes nearest at 2.13 eV, where ε is 0.86 + 22i across c and −0.87 + 23i along c.", "The remaining notes are on the crystal's structure and ground state.", "The magnetic order is undecided, since the lowest states are too close to rank with confidence."]}, "run_times": {"this_property": ["r²SCAN single point with independent-particle optics (9 atoms, 768 k-points, 384-point k-mesh for the optics, 156 bands, k·p interpolation between the k-points, spin-polarised): 51 s on 16 vCPUs (AMD EPYC)."]}}